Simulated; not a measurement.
{"formula": "Cr5S6", "space_group": "P-31c", "property": "Bader charges", "method": {"name": "r²SCAN, with Bader's analysis of the density", "program": "our DFT code", "known_error": "In our tests on over 100 crystals, our DFT code's and VASP's mean charges of an element differed by 0.01 e in the median, and by about 0.3 e at most, in perchlorates, where our DFT code's match a calculation with all the electrons."}, "notes": ["Sites are numbered by element in the order of the structure's list, and are given only where an element's atoms differ by 0.05 e or more.", "A Bader charge is not an oxidation state: in a salt it's usually smaller, and in an alloy it also counts how the atoms share the space.", "Our own script averages the atoms' charges, and gives any maximum of the density on a bond between two like atoms of a non-metal or metalloid to those atoms.", "Electrons between the atoms, as in an electride, count as an atom's unless the density has a maximum there.", "The remaining notes are on the crystal's structure and ground state.", "Without a U, r²SCAN can turn an insulating sulfide or selenide with moments into a metal, as r²SCAN did GaV₄S₈ in our tests, though most such metals had no gap in HSE06 either.", "r²SCAN can give a metal moments that are too large, or that the real one lacks, and can choose the wrong order.", "r²SCAN's large moments on Cr made several metals' volumes over 5% too large in our tests."], "caution": "The crystal's structure or ground state is in some doubt; see the notes after the results.", "structure": {"cell": {"a": 6.026, "c": 11.624}, "sites": [["Cr", "2a", 0, 0, 0.25], ["Cr", "2b", 0, 0, 0], ["Cr", "2c", "1/3", "2/3", 0.25], ["Cr", "4f", "1/3", "2/3", -0.0075], ["S", "12i", 0.0093, 0.3382, 0.1195]], "relaxed_in": "r²SCAN", "starting_structure": "a measured one from the Crystallography Open Database"}, "values": {"mean_charges_e": {"Cr": 1.29, "S": -1.08}, "charges_of_unlike_sites_e": {"Cr1": 1.21, "Cr2": 1.3, "Cr3": 1.26, "Cr4": 1.35}, "mean_basin_volumes_Å3": {"Cr": 10.1, "S": 22.0}}, "ground_state": {"method": "r²SCAN", "program": "our DFT code", "energy_above_hull_meV_per_atom": 0, "magnetic_order": "ferrimagnetic"}, "notes_on_the_results": {"notes": ["The remaining notes are on the crystal's structure and ground state.", "The Cr ions lie on a symmetry axis and, by a rough count from the net moment, may have their d level partly filled, and no run started from a Jahn–Teller distortion that alternates from ion to ion. So r²SCAN could have missed a gap that needs such a distortion, or an order of the orbitals or charges."]}, "run_times": {"this_property": ["Our DFT code, r²SCAN single point with Bader charges (22 atoms, 320 k-points, spin-polarised): 58 s on 16 vCPUs (AMD EPYC)."]}}